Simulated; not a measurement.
{"formula": "Ni2Cu3In", "space_group": "P6/mmm", "property": "Bader charges", "method": {"name": "r²SCAN, with Bader's analysis of the density", "program": "our DFT code", "known_error": "In our tests on over 100 crystals, our DFT code's and VASP's mean charges of an element differed by 0.01 e in the median, and by about 0.3 e at most, in perchlorates, where our DFT code's match a calculation with all the electrons."}, "notes": ["A Bader charge is not an oxidation state: in a salt it's usually smaller, and in an alloy it also counts how the atoms share the space.", "Our own script averages the atoms' charges, and gives any maximum of the density on a bond between two like atoms of a non-metal or metalloid to those atoms.", "Electrons between the atoms, as in an electride, count as an atom's unless the density has a maximum there."], "structure": {"cell": {"a": 4.722, "c": 4.1}, "sites": [["Ni", "2c", "1/3", "2/3", 0], ["Cu", "3g", 0.5, 0, 0.5], ["In", "1a", 0, 0, 0]], "relaxed_in": "r²SCAN", "starting_structure": "a calculated one from the Alexandria database"}, "values": {"mean_charges_e": {"Ni": -0.2, "Cu": -0.08, "In": 0.64}, "mean_basin_volumes_Å3": {"Ni": 12.3, "Cu": 12.4, "In": 17.5}}, "ground_state": {"method": "r²SCAN", "program": "our DFT code", "energy_above_hull_meV_per_atom": 93, "magnetic_order": "none"}, "run_times": {"this_property": ["Our DFT code, r²SCAN single point with Bader charges (6 atoms, 1,452 k-points): 22 s on 4 vCPUs (AMD EPYC)."]}}